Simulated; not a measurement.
{"formula": "MgCd4Te5", "space_group": "R3m", "property": "electric field gradients and quadrupole couplings", "method": {"name": "r²SCAN+rVV10", "program": "dft", "known_error": "In our tests on 74 crystals, 83 quadrupole couplings of various elements lay typically 10% from the measured ones, and within 25% four times in five, though small ones can be far off."}, "notes": ["The gradients are for atoms at rest. Vzz is the tensor's principal value of largest size. A coupling is the size of eQVzz/h, for the isotope's tabulated quadrupole moment Q (Stone, IAEA, INDC(NDS)-0833, 2021). A site's number counts its element's sites in the structure's order.", "Spin–orbit coupling is left out, which can move the gradients at and beside Te. In our tests it moved some heavy elements' by next to nothing, and Bi's in Bi₂Se₃ by over half.", "The remaining notes are on the crystal's structure and ground state.", "The gap in r²SCAN+rVV10 is typically 20 to 30% too narrow, by our tests.", "With spin–orbit coupling a gap in r²SCAN+rVV10 is usually too narrow, so it needn't be nearer the real one than the gap without."], "values": {"sites": {"Mg": {"Vzz_1e21_V_per_m2": 0.05, "asymmetry": 0.0, "Vzz_axis": "along c (towards a neighbouring Te)", "isotope": "25Mg", "quadrupole_coupling_size_MHz": 0.242, "highest_NQR_line_MHz": 0.073}, "Cd1": {"Vzz_1e21_V_per_m2": 0.093, "asymmetry": 0.0}, "Cd2": {"Vzz_1e21_V_per_m2": 0.058, "asymmetry": 0.0}, "Cd3": {"Vzz_1e21_V_per_m2": -0.2, "asymmetry": 0.0}, "Cd4": {"Vzz_1e21_V_per_m2": 0.065, "asymmetry": 0.0}, "Te1": {"Vzz_1e21_V_per_m2": 0.34, "asymmetry": 0.0}, "Te2": {"Vzz_1e21_V_per_m2": 8.8, "asymmetry": 0.0}, "Te3": {"Vzz_1e21_V_per_m2": 0.36, "asymmetry": 0.0}, "Te4": {"Vzz_1e21_V_per_m2": 0.26, "asymmetry": 0.0}, "Te5": {"Vzz_1e21_V_per_m2": -9.35, "asymmetry": 0.0}}}, "structure": {"cell": {"a": 4.601, "c": 56.291}, "sites": [["Mg", "3a", 0, 0, 0], ["Cd", "3a", 0, 0, 0.1998], ["Cd", "3a", 0, 0, 0.399], ["Cd", "3a", 0, 0, 0.6001], ["Cd", "3a", 0, 0, 0.7994], ["Te", "3a", 0, 0, 0.1496], ["Te", "3a", 0, 0, 0.3487], ["Te", "3a", 0, 0, 0.55], ["Te", "3a", 0, 0, 0.7493], ["Te", "3a", 0, 0, 0.9505]], "relaxed_in": "r²SCAN+rVV10", "starting_structure": "a calculated one from the Alexandria database"}, "ground_state": {"method": "r²SCAN+rVV10", "program": "dft", "energy_above_hull_meV_per_atom": 1, "magnetic_order": "none"}, "run_times": {"this_property": ["r²SCAN+rVV10 single point with electric field gradients (10 atoms, 128 k-points): 41 s on 4 vCPUs (Intel Xeon)."]}}